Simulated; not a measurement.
{"formula": "GeF2", "space_group": "Pnma", "property": "surface energy and band edges", "of": {"face": "(1 2 0)", "termination": "F, with Ge at 0.27 Å beneath it as cut"}, "method": {"name": "r²SCAN+rVV10 on a slab, with HSE06 for the band edges that are marked so", "program": "dft", "known_error": "In our tests on ten faces, ionisation energies were on average 0.4 eV off in HSE06 and 0.8 in r²SCAN, and up to 1.1 and 1.7 too low (MgO), and seven faces' affinities 0.3 and 0.4 eV off on average, and up to 0.9 and 1.2; the surface energy is untested."}, "notes": ["The cut parts groups that share a corner in the crystal, and leaves the bridging F on only one of them. Such a face may bond again in a way that wasn't found, and lie much lower.", "The band edges are the crystal's own, and leave out the face's states in the gap.", "Layers, chains or molecules can stay where the learned potential left them, with forces under the limit, so the outer atoms' moves are unsure.", "The cut parts a slightly buckled plane of atoms, and a face that ends in the whole plane can have very different values.", "The cut breaks 8.1 Ge–F (1.82 to 1.96 Å) bonds per nm², for the two new faces together.", "The slab is bare and stoichiometric. A learned potential (PET-OMat) chose its cut and starting positions, from which r²SCAN+rVV10 relaxed it, with its middle held. A reconstruction may have been missed.", "The remaining notes are on the crystal's structure and ground state.", "The gap of a halide in r²SCAN+rVV10 is typically 25 to 35% too narrow, by our tests."], "caution": "Some of these results are doubtful; see the notes after them.", "structure": {"cell": {"a": 8.271, "b": 5.224, "c": 4.285}, "sites": [["Ge", "4c", 0.1131, 0.25, 0.2612], ["F", "4a", 0, 0, 0], ["F", "4c", 0.2781, 0.25, 0.9819]], "relaxed_in": "r²SCAN+rVV10", "starting_structure": "a calculated one from the Materials Project", "slab": {"atoms": 96, "thickness_A": 19.9, "surface_cell": {"a": 4.29, "b": 17.35, "gamma": 90.0}}}, "values": {"surface_energy_J_per_m2": 0.29, "ionisation_energy_eV": 7.32, "electron_affinity_eV": 2.85, "ionisation_energy_hse06_eV": 7.64, "electron_affinity_hse06_eV": 2.43, "gap_at_face_eV": 4.26, "filled_surface_states_above_valence_top_eV": 0.21, "tensile_surface_stress_averaged_over_directions_N_per_m": 0.0, "outer_atoms_move_out_from_slab_middle_A": {"F": -0.83}}, "ground_state": {"method": "r²SCAN+rVV10", "program": "dft", "energy_above_hull_meV_per_atom": 28, "magnetic_order": "none"}, "notes_on_the_results": {"notes": ["Relaxing forms new Ge–F bonds of 1.77 Å in place of severed ones.", "It moves F atoms by up to 2.7 Å, so the values are of a face that has rearranged, and may no longer end as it was cut.", "Another cut of this face, which the learned potential puts about as low or lower, wasn't calculated to the end or failed a check.", "The remaining notes are on the crystal's structure and ground state.", "Another structure of this formula, a measured one (COD 1528938) in space group P2_12_12_1, lies 7 meV per atom below the crystal."]}, "run_times": {"this_property": ["The learned potential PET-OMat, first guess at the structure, which DFT may not use (12 atoms): 12 s on 4 vCPUs (AMD EPYC).", "The learned potential PET-OMat, screening and relaxations of candidate slabs, 4 runs (at most 128 atoms): from 87 s (1 face) to 10 min (12 faces) on 16 vCPUs, summing to 22 min.", "r²SCAN+rVV10 relaxation in a fixed cell, 10 runs (cell with vacuum): from 29 s (36 atoms, 8 k-points, 8 steps) to 4.0 min (144 atoms, 4 k-points, 12 steps) on 16 vCPUs (AMD EPYC), summing to 15 min.", "r²SCAN+rVV10 single point, 14 runs (cell with vacuum): from 13 s (60 atoms, 3 k-points) to 2.4 min (192 atoms, 6 k-points) on 16 vCPUs (AMD EPYC), summing to 9.6 min.", "r²SCAN+rVV10 single point, 6 runs: from 8 s (12 atoms, 90 k-points) to 31 s (36 atoms, 6 k-points, cell with vacuum) on 4 vCPUs (AMD EPYC), summing to 1.7 min.", "r²SCAN+rVV10 single point with band energies, 5 runs (cell with vacuum): from 70 s (60 atoms, 15 k-points, bands at 21 k-points) to 4.4 min (192 atoms, 6 k-points, bands at 17 k-points) on 16 vCPUs (AMD EPYC), summing to 12 min.", "r²SCAN+rVV10 single point with band energies, 2 runs (12 atoms, bands at 1 k-point): 7 s (54 k-points) and 8 s (32 k-points) on 4 vCPUs (AMD EPYC).", "HSE06 single point with band energies (12 atoms, 32 k-points, bands at 2 k-points): 13 s on 16 vCPUs (AMD EPYC).", "HSE06 single point, 4 runs (cell with vacuum): from 54 s (36 atoms, 6 k-points) to 1.9 min (96 atoms, 2 k-points) on 16 vCPUs (AMD EPYC), summing to 5.3 min.", "Together these used 17 vCPU-hours.", "These runs were for 5 cuts of its faces together."]}}